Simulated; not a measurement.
{"step": "the O vacancy + H₂ → 2 H on its cations", "site": "a vacancy of O", "place": "2.2 Å into the amorphous InGaZnO₄ from interface 1, amorphous InGaZnO₄ under amorphous SiO₂", "stack": "amorphous SiO₂ on amorphous InGaZnO₄", "series": ["the reactions of one O vacancy (at O130, a vacancy of O) in a stack of amorphous SiO₂ on amorphous InGaZnO₄, by the reagent", "the step the O vacancy + H₂ → 2 H on its cations, at the O vacancy of amorphous InGaZnO₄ in a stack of amorphous SiO₂ on amorphous InGaZnO₄, by its depth at interface 1, amorphous InGaZnO₄ under amorphous SiO₂"], "model": "The clean cell has 245 atoms and is 11.0 × 11.0 Å in the plane. It repeats 14 Å of amorphous InGaZnO₄ and 12 Å of amorphous SiO₂, with no vacuum. The periodic stack has 14 Å of amorphous InGaZnO₄ and 12 Å of amorphous SiO₂, with two abrupt interfaces and no hydrogen. Both glasses were melted and quenched together, with walls to keep their cations from mixing, on the learned potential NEP89, and then annealed on the learned potential PET-MAD, while a restraint kept the layers from polarising along the normal. This one was chosen from 8 that r²SCAN relaxed, by their energies, gaps, built-in fields and odd coordinations. r²SCAN aged it by keeping whichever of 644 local disturbances lowered it, and relaxed its atoms and its period at a fixed area. The disorder of so small a cell leaves a built-in field of about 0.6 V/nm in the amorphous SiO₂, in r²SCAN. It is one model of many possible local structures.", "method": "Plane-wave PAW DFT in our DFT code, with waves that fade out about a cutoff of 510 eV and end at 561, the one k-point (¼, ¼, ¼) and 0.01 eV of Gaussian smearing. A model of springs sketched routes for this step, with its possible partners and the sides from which they meet. A learned potential followed those, and proposed 3 routes. The meta-GGA r²SCAN took a single point at each one's top, and relaxed the ends of each, with all atoms free in a fixed lattice. It ran a climbing-image nudged elastic band of five inner images on 3 of them, and the one with about the lowest top is given, with a preference for the named bonds and for low ends. The screened hybrid HSE06 then relaxed that route's ends and band again. The values in the double range-separated hybrid HISS are single points on HSE06's structures. The values in r²SCAN+rVV10 and the GGA RPBE are single points on r²SCAN's structures. The periodic images of each stage's fitted dipole are removed by this study's own model of layered dielectrics. Every functional's start, top and end were solved with a search for lower electronic states. This is one step at one site of one model, and another mechanism can be lower. The energies have no vibrations, tunnelling or temperature.", "known_errors": "Against 10 measured activation energies of H₂'s reaction with dangling bonds and of the H's loss, with zero-point terms, HSE06 was 0.35 eV off on average (16% of their size). That missed our marks, but beat predicting no change between like cases. The others' mean misses were: HISS 0.36 eV (17%), r²SCAN 0.39 eV (18%). At the Si and Ge of a channel, its barriers counted from H₂ in the gas were on average 0.33 eV too low (21%), and its energies to free an H atom 0.48 eV too high (18%). Some of the measured barriers count from H₂ dissolved in the oxide, which could move that first error by 0.1 eV (6%) either way. Those are all in Si, SiGe, SiC or SiO₂, and no other material's, passivant's or step's energy was checked. In 162 cases drawn at random, a wider search from another seed found a top over 0.1 eV lower in r²SCAN for 11, by up to 1.05 eV (65% of its barrier). In 124 cases, VASP's r²SCAN barrier on the same structures differed by 0.01 eV on average (0.9%). A site alone was relaxed once from the clean stack's structure, with no search for lower forms. ", "notes": ["In HSE06 and r²SCAN an atom over 5 Å away moves by over 0.4 Å between the ends, so the energies may include a change in the stack itself.", "The two paths differ in whether Zn56–O105 changes, so some of the functionals' spread may come from that."], "conventions": "The reaction energy is the end's less the start's. Each is this route's own local minimum, with the reactants or the products side by side, and their lowest form can lie well under it. Atoms keep their numbers in the clean stack, but for added ones and the site's own H, which follow those, and z runs across the layers. Each near atom is given in one periodic image, so a bond may cross the cell's edge. An IAO charge is an atom's charge in our DFT code's intrinsic atomic orbitals.", "bonds_in_HSE06": {"broken": ["Ga14–Zn56", "Zn49–O178", "H246–H247"], "formed": ["Ga9–O231", "Ga14–H247", "In37–H246", "Zn56–H247"]}, "barrier_eV": {"HSE06": 0.71, "HISS": 0.8, "r²SCAN": 0.67, "r²SCAN+rVV10": 0.68, "RPBE": 0.67}, "reverse_barrier_eV": {"HSE06": 0.76, "HISS": 0.88, "r²SCAN": 0.72, "r²SCAN+rVV10": 0.72, "RPBE": 0.61}, "reaction_energy_eV": {"HSE06": -0.06, "HISS": -0.08, "r²SCAN": -0.06, "r²SCAN+rVV10": -0.04, "RPBE": 0.06}, "eV over the neutral site alone and H₂ in the gas": {"start": {"HSE06": 0.45, "HISS": 0.39, "r²SCAN": 0.37, "r²SCAN+rVV10": 0.26, "RPBE": 0.71}, "top": {"HSE06": 1.15, "HISS": 1.2, "r²SCAN": 1.04, "r²SCAN+rVV10": 0.94, "RPBE": 1.38}, "end": {"HSE06": 0.39, "HISS": 0.31, "r²SCAN": 0.31, "r²SCAN+rVV10": 0.22, "RPBE": 0.77}}, "agreement_of_the_functionals": {"spread_of_the_barrier": "0.13 eV, or 18% of HSE06's barrier", "all_give_the_reaction_energy_one_sign": false}, "paths": {"HSE06": {"distance_along_it_angstrom": [0.0, 0.68, 1.39, 1.97, 2.83, 3.75, 3.98], "uncorrected_energy_eV": [0.0, 0.05, 0.33, 0.71, 0.06, -0.04, -0.05], "lengths_angstrom": {"Ga9–O231": [2.82, 2.78, 2.78, 2.8, 2.73, 2.22, 2.18], "Ga14–Zn56": [2.45, 2.45, 2.52, 2.73, 3.13, 3.29, 3.31], "Ga14–H247": [2.61, 2.52, 2.19, 1.84, 1.58, 1.58, 1.58], "In36–H246": [2.72, 3.11, 3.11, 3.15, 3.08, 2.9, 2.86], "In37–H246": [2.82, 2.37, 2.08, 1.85, 1.74, 1.75, 1.76], "Zn49–O178": [2.28, 2.35, 2.39, 2.4, 2.46, 2.72, 2.76], "Zn56–H246": [3.27, 3.16, 2.81, 2.65, 2.86, 2.92, 2.92], "Zn56–H247": [2.57, 2.44, 2.17, 1.97, 1.78, 1.81, 1.84], "H246–H247": [0.75, 0.76, 0.79, 1.07, 1.98, 2.2, 2.23]}}, "r²SCAN": {"distance_along_it_angstrom": [0.0, 0.72, 1.49, 2.27, 2.82, 3.41, 3.94], "uncorrected_energy_eV": [0.0, 0.03, 0.24, 0.67, 0.24, -0.02, -0.05], "lengths_angstrom": {"Ga9–O231": [2.78, 2.4, 2.3, 2.25, 2.23, 2.19, 2.16], "Ga14–Zn56": [2.42, 2.43, 2.47, 2.72, 2.97, 3.22, 3.31], "Ga14–H247": [2.61, 2.59, 2.28, 1.82, 1.59, 1.57, 1.57], "In36–H246": [2.66, 2.86, 3.0, 3.04, 3.03, 2.87, 2.66], "In37–H246": [2.81, 2.55, 2.16, 1.86, 1.74, 1.75, 1.79], "Zn49–O178": [2.29, 2.46, 2.57, 2.59, 2.6, 2.7, 2.78], "Zn56–O105": [2.9, 2.83, 2.69, 2.59, 2.54, 2.38, 2.27], "Zn56–H246": [3.25, 3.22, 2.9, 2.65, 2.8, 2.92, 2.89], "Zn56–H247": [2.56, 2.52, 2.25, 1.98, 1.83, 1.8, 1.83], "H246–H247": [0.75, 0.75, 0.78, 1.08, 1.7, 2.16, 2.25]}}}, "hydrogen's_vibrations_in_r²SCAN": {"moving_atoms_with_all_others_held": ["H246", "H247"], "harmonic_modes_per_cm": {"start": [264, 317, 491, 523, 674, 4169], "top": ["645i", 600, 907, 1038, 1202, 1376], "end": [527, 628, 669, 801, 1457, 1955], "H₂ in the gas": [4437]}, "zero_point_energy_to_add_eV": {"barrier": {"H": -0.082, "D": -0.058}, "top_over_H₂_in_the_gas": {"H": 0.04, "D": 0.03}, "reverse_barrier": {"H": -0.057, "D": -0.04}, "reaction_energy": {"H": -0.025, "D": -0.018}}}, "rates": {"about": "Estimates as (kT/h) exp(−barrier/kT), with any zero-point term above, and with no entropy or tunnelling. They are for atoms that already lie as at that end, so the supply of a reactant isn't in them. A barrier under 0.15 eV has none, nor has a path with no top between its ends, or an end that is held or that lies over a dip. The isotope ratio is from the harmonic partition functions of the modes above. An error of 0.1 eV is a factor of 18 at 125 °C, and of 6 at 400 °C.", "forward at 125 °C": {"log10_per_second": {"HSE06": 5.0, "HISS": 3.8, "r²SCAN": 5.5, "r²SCAN+rVV10": 5.3, "RPBE": 5.5}, "spread_in_decades": 1.7, "rate_over_that_with_D_for_every_moving_H": 3.4}, "forward at 400 °C": {"log10_per_second": {"HSE06": 8.4, "HISS": 7.8, "r²SCAN": 8.7, "r²SCAN+rVV10": 8.7, "RPBE": 8.7}, "spread_in_decades": 0.9, "rate_over_that_with_D_for_every_moving_H": 2.5}, "reverse at 125 °C": {"log10_per_second": {"HSE06": 4.0, "HISS": 2.5, "r²SCAN": 4.5, "r²SCAN+rVV10": 4.5, "RPBE": 5.9}, "spread_in_decades": 3.4, "rate_over_that_with_D_for_every_moving_H": 1.9}, "reverse at 400 °C": {"log10_per_second": {"HSE06": 7.9, "HISS": 7.0, "r²SCAN": 8.2, "r²SCAN+rVV10": 8.2, "RPBE": 9.0}, "spread_in_decades": 2.0, "rate_over_that_with_D_for_every_moving_H": 1.6}}, "electrons_in_HSE06": {"gap of amorphous InGaZnO₄, eV": 2.62, "start": {"iao_charges": {"H246": 0.06, "H247": -0.03, "Ga14": 0.35, "Zn56": 1.38, "In36": 1.23}, "localised orbitals over the valence edge of amorphous InGaZnO₄": [{"eV": 1.16, "spin": "both", "filling": 1.0, "largest_shares": {"Ga14": 0.27, "Zn56": 0.21, "O123": 0.08, "O61": 0.06}}]}, "top": {"iao_charges": {"H246": -0.16, "H247": -0.04, "Ga14": 0.6, "Zn56": 1.49, "In36": 1.25}, "localised orbitals over the valence edge of amorphous InGaZnO₄": [{"eV": 1.39, "spin": "both", "filling": 1.0, "largest_shares": {"H246": 0.22, "Ga14": 0.14, "H247": 0.12, "Zn56": 0.08}}]}, "end": {"iao_charges": {"H246": -0.21, "H247": -0.28, "Ga14": 0.93, "Zn56": 1.55, "In36": 1.24}, "localised orbitals over the valence edge of amorphous InGaZnO₄": [{"eV": 0.68, "spin": "both", "filling": 1.0, "largest_shares": {"H246": 0.29, "O70": 0.23, "O78": 0.07, "O128": 0.06}}]}}, "ends_in_HSE06": {"start": [{"atom": "H246", "bonds_angstrom": {"H247": 0.752}}, {"atom": "H247", "bonds_angstrom": {"H246": 0.752}}, {"atom": "Ga14", "bonds_angstrom": {"O123": 1.893, "O61": 1.92, "O72": 2.003, "Zn56": 2.446}, "bond_angles_degrees": [98.2, 100.8, 101.6, 101.7, 121.0, 129.0]}, {"atom": "Zn56", "bonds_angstrom": {"O67": 1.986, "O63": 2.019, "O194": 2.068, "Ga14": 2.446}, "bond_angles_degrees": [77.9, 95.1, 111.4, 115.9, 119.2, 125.0]}, {"atom": "In36", "bonds_angstrom": {"O66": 2.083, "O63": 2.095, "O209": 2.123, "O243": 2.136, "O85": 2.175}}], "end": [{"atom": "H246", "bonds_angstrom": {"In37": 1.756}}, {"atom": "H247", "bonds_angstrom": {"Ga14": 1.575, "Zn56": 1.836}, "bond_angles_degrees": [152.0]}, {"atom": "Ga14", "bonds_angstrom": {"H247": 1.575, "O123": 1.832, "O61": 1.848, "O72": 1.893}, "bond_angles_degrees": [104.5, 106.7, 107.8, 111.3, 113.1, 113.3]}, {"atom": "Zn56", "bonds_angstrom": {"H247": 1.836, "O63": 1.932, "O67": 1.955, "O194": 2.023}, "bond_angles_degrees": [79.5, 88.2, 100.4, 101.3, 109.7, 149.8]}, {"atom": "In36", "bonds_angstrom": {"O209": 2.084, "O66": 2.096, "O63": 2.112, "O85": 2.16, "O243": 2.172}}]}, "near_atoms_in_HSE06_angstrom": {"start": {"H247": [0.95, 0.21, -0.51], "H246": [1.51, 0.41, -0.98], "Ga14": [-0.93, -1.49, 0.1], "Zn56": [-0.37, 0.28, 1.69], "In37": [-0.33, 2.51, -0.58], "O67": [-1.11, 2.08, 1.29], "O72": [0.22, -2.34, -1.3], "O63": [1.5, 0.94, 2.08], "In36": [2.76, -0.52, 1.25], "O61": [-2.58, -1.45, -0.88], "O128": [-1.84, 1.74, -1.76], "O243": [1.5, -1.85, 2.36], "O214": [0.52, 0.91, -3.12], "O123": [-1.22, -2.95, 1.28], "O85": [2.82, -2.35, 0.06], "Ga19": [2.06, -2.55, -1.62], "O194": [-1.82, 0.48, 3.14], "O70": [1.66, 3.08, -0.54], "O208": [2.63, -1.06, -2.49], "O209": [3.79, 0.71, -0.13], "Ga1": [-2.88, 1.76, 2.25], "Ga11": [-3.97, -0.62, 0.02], "Ga7": [1.32, -0.62, -3.81], "Zn53": [1.73, -3.49, 1.28], "Si165": [2.02, 2.36, 2.7], "Ga5": [-0.72, -3.22, -2.64], "Zn50": [3.34, 2.4, -1.3], "O105": [0.07, -0.79, 4.34], "Si174": [1.08, -1.98, 3.93], "Si149": [-1.54, -0.54, 4.4], "O203": [-2.04, -4.06, -1.41], "O231": [-0.59, 3.32, -3.79], "Zn49": [-3.79, -3.13, -1.46], "O66": [4.62, -0.5, 2.19], "O178": [-5.36, -1.68, -0.66], "Ga9": [-1.84, 5.19, -2.08]}, "top, those over 0.1 Å from the start": {"H247": [0.0, 0.0, 0.0], "H246": [0.52, 0.75, -0.56], "Zn56": [-0.31, 0.32, 1.92], "In37": [-0.24, 2.44, -0.56], "O194": [-1.9, 0.39, 3.13], "O70": [1.76, 3.22, -0.56]}, "end, those over 0.1 Å from the start": {"H247": [-0.6, -0.48, 0.73], "H246": [0.8, 0.77, -0.46], "Ga14": [-1.05, -1.79, -0.04], "Zn56": [-0.19, 0.44, 2.26], "In37": [-0.12, 2.27, -0.46], "O67": [-1.07, 2.0, 1.48], "O63": [1.66, 0.99, 2.22], "O61": [-2.7, -1.62, -0.83], "O128": [-1.86, 1.65, -1.65], "O243": [1.42, -1.76, 2.32], "O214": [0.48, 0.96, -3.22], "O123": [-1.22, -3.05, 1.28], "O194": [-1.98, 0.37, 3.21], "O70": [1.84, 3.29, -0.63], "Ga11": [-4.07, -0.67, 0.01], "Si165": [2.11, 2.48, 2.73], "Ga5": [-0.7, -3.31, -2.71], "O105": [0.01, -0.75, 4.25], "Si149": [-1.64, -0.64, 4.44], "O203": [-1.91, -4.23, -1.43], "O231": [-0.77, 3.44, -3.56], "Zn49": [-3.64, -3.33, -1.5], "O178": [-5.57, -1.6, -0.53], "Ga9": [-1.59, 4.9, -2.16]}}, "other_routes_in_r²SCAN": ["Its top lies 0.13 eV under the given one's, and in it H246–H247 doesn't change as named.", "Its top lies 0.22 eV over the given one's."], "run_times": ["r²SCAN relaxation in our DFT code (245 atoms): 102 s on 16 vCPUs (AMD EPYC).", "r²SCAN single point with a search for lower states in our DFT code, 5 runs (244 to 246 atoms): 126 to 226 s each on 16 vCPUs (AMD EPYC).", "sketches of the reaction's routes from a model of springs: 4 s on 2 vCPUs (AMD EPYC).", "searches for saddles and their ends with a learned potential, and not DFT (246 atoms): 22 s on one shared H100.", "r²SCAN single point in our DFT code, 3 runs (246 atoms): 61 to 74 s each on 16 vCPUs (AMD EPYC).", "r²SCAN relaxation of a reaction's end in our DFT code, 7 runs (244 to 246 atoms): 132 to 226 s each on 16 vCPUs (AMD EPYC, Intel Xeon).", "r²SCAN elastic band in our DFT code, 3 runs (246 atoms): 751 to 1,606 s each on 16 vCPUs (AMD EPYC).", "HSE06 relaxation in our DFT code (245 atoms): 22 s on one H200.", "HSE06 single point with a search for lower states in our DFT code, 5 runs (244 to 246 atoms): 35 to 42 s each on one H200.", "HSE06 relaxation of a reaction's end in our DFT code (246 atoms): 22 s on one H100.", "HSE06 relaxation of a reaction's end in our DFT code, 2 runs (244 to 246 atoms): 15 to 18 s each on one H200.", "HSE06 elastic band in our DFT code (246 atoms): 125 s on one H200.", "HISS single point with a search for lower states in our DFT code, 3 runs (245 to 246 atoms): 52 to 63 s each on one H200.", "HISS single point with a search for lower states in our DFT code, 2 runs (244 to 246 atoms): 58 to 60 s each on one H100.", "RPBE single point with a search for lower states in our DFT code, 5 runs (244 to 246 atoms): 87 to 132 s each on 16 vCPUs (AMD EPYC).", "r²SCAN+rVV10 single point with a search for lower states in our DFT code, 5 runs (244 to 246 atoms): 108 to 199 s each on 16 vCPUs (AMD EPYC).", "r²SCAN displacements of hydrogen in our DFT code, 3 runs (246 atoms): 343 to 408 s each on 16 vCPUs (AMD EPYC)."]}